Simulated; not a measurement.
{"formula": "Mn2V2O7", "space_group": "P2_1/c", "property": "magnetic ground state among collinear orders", "method": {"name": "r²SCAN+U (U = 1.7 eV on Mn and 1 eV on V)", "program": "dft", "known_error": "On oxides and halides with a U in our tests, it told rightly whether a magnet has a net moment or is an antiferromagnet in 158 of 184, missed measured ordered moments by 0.3 μB on average, and gave an order to 10 of 11 that really have none. Its competing phases and elements may have used any of our builds. Put on one zero, their energies agreed within 0.13 meV per atom in nine of ten, but about one magnetic run in fifty ended in another state."}, "notes": ["The moments are spins alone, and a site's is that within a sphere whose radius is about 0.4 of its atom's shortest bond.", "In our tests on oxides of divalent Mn or Ni, the gap in r²SCAN with a U was mostly too narrow, by up to 1.8 eV."], "caution": "Some of these results are doubtful; see the notes after them.", "structure": {"cell": {"a": 4.957, "b": 10.43, "c": 5.445, "beta": 97.53}, "sites": [["Mn", "4e", 0.3935, 0.1536, 0.5977], ["V", "4e", 0.1448, 0.6192, 0.3338], ["O", "2a", 0, 0, 0], ["O", "4e", 0.1188, 0.2142, 0.2859], ["O", "4e", 0.2958, 0.5421, 0.1126], ["O", "4e", 0.3864, 0.6926, 0.5418]], "relaxed_in": "r²SCAN+U (U = 1.7 eV on Mn and 1 eV on V)", "starting_structure": "a calculated one from the Alexandria database"}, "values": {"magnetic_order": "antiferromagnetic", "kind_of_order_is_decided_in_this_method": true, "net_moment_μB_per_formula_unit": 0.0, "site_moments_μB": {"Mn": [4.15, -4.15], "V": [0.06, -0.06]}, "list_of_orders": [{"order": "the ground state's order (spins opposed in none of the Mn–Mn pairs at 3.38 Å, none at 3.58 Å and all at 4.96 Å)", "energy_meV_per_magnetic_atom": -1.8}, {"order": "parallel spins", "energy_meV_per_magnetic_atom": 0}, {"order": "spins opposed in half of the Mn–Mn pairs at 3.38 Å, none at 3.58 Å and all at 4.96 Å", "energy_meV_per_magnetic_atom": 4.8}, {"order": "spins opposed in none of the Mn–Mn pairs at 3.38 Å, all at 3.58 Å and none at 4.96 Å", "energy_meV_per_magnetic_atom": 4.9}, {"order": "spins opposed in all of the Mn–Mn pairs at 3.38 Å, none at 3.58 Å and all at 4.96 Å", "energy_meV_per_magnetic_atom": 7.6}]}, "ground_state": {"method": "r²SCAN+U", "program": "dft", "energy_above_hull_meV_per_atom": 6}, "notes_on_the_results": {"notes": ["By their coarse meshes of k-points, the list's energies can be several meV off.", "The crystal lies 6 meV per atom above another structure of this formula, a measured one (COD 9009314) in space group C2/m.", "Spins are parallel out to 3.58 Å, and opposed in all of the Mn–Mn pairs at 4.96 Å and in all at 5.05 Å. The spins form (100) layers 1.1 to 3.9 Å apart, two up and two down.", "This is the lowest state found from 13 collinear starts. The list's distances and energies, per Mn, are from rougher runs with fewer k-points, on the structure relaxed from parallel spins. With the full k-points, and relaxed only where that promised a gain, this state lies 1.8 meV per Mn below parallel spins. Relaxing this order promised next to no gain, so its structure is the one to which the parallel start relaxed. The list leaves out further states, from +5.7 up."]}}